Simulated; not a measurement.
{"series": "CH* → C* + H* on tetragonal WSi₂(112)", "what_changes": "the layer that covers the face", "about": "These values are gathered from the members' own records, and the series may have further members that aren't given here. A pair of members is compared in the methods that have both. The methods disagree on it if two put it in opposite orders, each by more than any stated margin, and it's otherwise too close to tell if one is within that margin. Signs are counted likewise. A percentage is null where the mean size is within the margin. Agreement between methods doesn't show that they're right.", "quantities": [{"quantity": "the top above the reactants, in eV", "methods_and_checks": ["Plane-wave PAW DFT. rev-vdW-DF2 made the structures and vibrations, from starts that learned potentials proposed, and r²SCAN+rVV10, optB88-vdW and RPBE are single points on those structures. optB88-vdW is close kin to rev-vdW-DF2, so their agreement shows little. RPBE has no dispersion, so it binds large fragments too weakly, to the slab and to each other. A star marks what is adsorbed. Energies are electronic, with no zero-point energy unless they say so. PET-MAD ran with D3 dispersion. A covered cell keeps its whole layer, and no barrier to getting through that is counted. Against 15 barriers of small molecules on Ru, Rh, Ir and NiAl, derived from measurements (three are those of functionals that match molecular beams, one of them RPBE), the mean absolute error was 0.41 eV (46% of the mean size) in rev-vdW-DF2, 0.50 (55%) in r²SCAN+rVV10, 0.35 (39%) in optB88-vdW and 0.16 (18%) in RPBE. On average rev-vdW-DF2 put the 7 from the gas 0.56 eV (77%) too low, the 5 splittings on the surface 0.29 eV (31%) too low and the 3 recombinations 0.28 eV (22%) too high. In rev-vdW-DF2, 29 differences between them of over 0.2 eV (0.87 on average) were 58% off, and 86% had the right sign. So rev-vdW-DF2 missed our pass mark (0.2 eV and 25%, with differences under 50% off and 85% right in sign). RPBE met it. Trends between faces are barely tested. No measured case had a halogen, a precursor or a large ligand, or was on Mo or a silicide. That check is of clean faces. Among spectators only two values were checked, water's binding among O on Ru and CO's barrier to burning among O on Rh (with 0.44 of a layer, against the measured 0.5), and the mean absolute error was 0.18 eV (20% of the mean size) in rev-vdW-DF2, 0.33 (37%) in r²SCAN+rVV10, 0.18 (21%) in optB88-vdW and 0.27 (30%) in RPBE. These are too few for a pass."], "members": [{"member": "none", "rev-vdW-DF2": 1.89, "r²SCAN+rVV10": 2.04, "optB88-vdW": 1.91, "RPBE": 1.91}, {"member": "Cl*, 6 in the cell, or 4.8 a nm²", "note": "Its own record lists doubts.", "rev-vdW-DF2": 1.83, "r²SCAN+rVV10": 1.94, "optB88-vdW": 1.86, "RPBE": 1.87}, {"member": "F*, 6 in the cell, or 4.8 a nm²", "note": "Its own record lists doubts.", "rev-vdW-DF2": 1.79, "r²SCAN+rVV10": 1.89, "optB88-vdW": 1.82, "RPBE": 1.84}, {"member": "O*, 15 in the cell, or 12.1 a nm²", "note": "Its own record lists doubts. ", "rev-vdW-DF2": 0.9, "r²SCAN+rVV10": 0.86, "optB88-vdW": 0.94, "RPBE": 0.86}], "agreement": {"margin": 0.05, "all methods but RPBE": {"on_each_member's_sign": {"agree": 4, "disagree": 0}, "on_each_pair's_order": {"agree": 4, "disagree": 0, "too_close_to_tell": 2}}, "all methods": {"on_each_member's_sign": {"agree": 4, "disagree": 0}, "on_each_pair's_order": {"agree": 4, "disagree": 0, "too_close_to_tell": 2}}, "r²SCAN+rVV10 against rev-vdW-DF2": {"on_each_member's_sign": {"agree": 4, "disagree": 0}, "on_each_pair's_order": {"agree": 5, "disagree": 0, "too_close_to_tell": 1}, "mean_difference": 0.08, "mean_absolute_difference_as_percent_of_the_mean_size": 6.2, "mean_absolute_difference_in_changes_between_members_as_percent_of_their_mean_size": 19.3}, "optB88-vdW against rev-vdW-DF2": {"on_each_member's_sign": {"agree": 4, "disagree": 0}, "on_each_pair's_order": {"agree": 4, "disagree": 0, "too_close_to_tell": 2}, "mean_difference": 0.03, "mean_absolute_difference_as_percent_of_the_mean_size": 1.9, "mean_absolute_difference_in_changes_between_members_as_percent_of_their_mean_size": 2.0}, "RPBE against rev-vdW-DF2": {"on_each_member's_sign": {"agree": 4, "disagree": 0}, "on_each_pair's_order": {"agree": 4, "disagree": 0, "too_close_to_tell": 2}, "mean_difference": 0.0175, "mean_absolute_difference_as_percent_of_the_mean_size": 2.3, "mean_absolute_difference_in_changes_between_members_as_percent_of_their_mean_size": 9.6}}}]}